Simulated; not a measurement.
{"reaction": "SbH2(SMe) → SbH2 + SMe", "what": "Loss of SMe from dihydrido(methanethiolato)antimony as a radical, in the gas", "ligands": {"SMe": "methanethiolato"}, "about": "Each species is calculated as one uncharged molecule in vacuum, in its lowest form found, whatever its form in a real solid, liquid or vapour. Molecules are chosen to fill series, and some have never been made.", "series": ["Loss of SMe from MH2(SMe) as a radical, in the gas", "Loss of X from SbH2X as a radical, in the gas", "Loss of SMe from Sb(SMe)Z2 as a radical, in the gas"], "method": {"program": "The DFT code, in Gaussian basis sets, with all electrons and scalar relativity (X2C).", "structures": "Shapes, conformers and spins were searched with the learned potential OrbMol-v2. The lowest few of each spin were then relaxed in PBE0-D3(BJ), which also gave the harmonic vibrations. That used x2c-TZVPPall on C and H, and the energies' basis on other atoms.", "energies": "Single points on those structures, each with a search for lower electronic states, in x2c-TZVPPall (quadruple zeta from K on) with added diffuse functions, and with no counterpoise correction. Open shells are unrestricted, and so is a singlet where that lowers it. Each species has the spin that is lowest in ωB97M-V, which is the main method. ωB97M(2) is a double hybrid.", "CCSD(T)": "On restricted Hartree–Fock orbitals, in x2c-TZVPPall, plus MP2's change on going to x2c-QZVPPall with added diffuse functions. Hf to Hg instead have cc-pwCVTZ-PP and cc-pwCVQZ-PP, with core potentials. The valence is correlated, with any shells just under it, and the rest is frozen. It isn't extrapolated to a complete basis.", "thermal_terms": "An ideal gas at 1 bar, of rigid rotors with PBE0-D3(BJ)'s unscaled harmonic vibrations. The entropy of modes under about 100 cm⁻¹ is damped by Grimme's formula. Only one conformer counts, so entropies and free energies of floppy molecules are rough. All the methods share these terms, and the spin–orbit shift.", "charges_and_bond_orders": "Intrinsic charges and spin populations come from the DFT code's own form of intrinsic atomic orbitals, and bond orders are Wiberg–Mayer indices in similar orbitals.", "spin_orbit_coupling": "Its shift is that of self-consistent two-component PBE0, in a triple-zeta basis with spin–orbit core potentials on heavy atoms. A light degenerate radical has its first-order lowering instead, and a free F, Cl or Br atom has its hydride's shift plus that lowering (an atom's from the DFT code's built-in PBE atom)."}, "check_against_measurements": "This reaction counts as unchecked, as the check had too few cases like it. On 36 measured main-group bond enthalpies (nearly all to H, halogens or alkyls, and none of them to Ga or In), ωB97M-V is off by a mean of 10 kJ/mol (3.1%), and passes the marks that were set beforehand.", "check_of_the_search": "Of 139 random reactions that were searched again, with 2.5 times the effort and other random starts, 0 of 263 species and 2 of 32 saddles came out over 4 kJ/mol lower. The largest fall in a barrier was 41 kJ/mol (13%). The reaction enthalpies moved by a mean of 0.1 kJ/mol (0.04%). That leaves out 1 whose repeat hadn't ended.", "products_less_reactants": {"enthalpy_at_298_K_kJ_per_mol": {"ωB97M-V": 229.5, "PBE0-D3(BJ)": 231.9, "r²SCAN-D4": 223.9, "ωB97M(2)": 234.9, "CCSD(T)": 229.3}, "agreement": "The 5 values agree on its sign. They span 11 kJ/mol, or 5% of ωB97M-V's.", "its_parts_kJ_per_mol": {"ωB97M-V electronic energy": 244.2, "spin–orbit shift": -2.9, "PBE0-D3(BJ) zero-point energy": -16.3, "heating to 298 K": 4.4}, "PBE0-D3(BJ)_entropy_at_298_K_J_per_mol_K": 154, "ωB97M-V_Gibbs_energy_at_1_bar_kJ_per_mol": {"298 K": 183, "500 K": 152, "700 K": 121}, "D3(BJ)_dispersion's_part_of_PBE0's_value_kJ_per_mol": 9.2}, "the_broken_bond_in_PBE0-D3(BJ)": {"ligand": "SMe", "distances_Å": {"Sb–S": 2.409}, "bond_order": 0.98, "relaxed_force_constant_N_per_m": 186, "ligand's_intrinsic_charge_e": -0.21, "ligand's_Bader_charge_e": -0.38, "electronic_energy_to_part_the_unrelaxed_fragments_kJ_per_mol": 247, "their_relaxation_afterwards_kJ_per_mol": {"the rest": 0, "the ligand": -1}}, "ceilings_on_the_rate": {"method": "A rough ceiling, as no path was searched: the equilibrium constant, times the rate at which the two products would rejoin if every collision of hard spheres 5 Å across did so, and at most kT/h. A barrier to rejoining, a change of spin or the need to line up makes the real rate lower, perhaps by powers of ten. It's the forward rate alone, in the high-pressure limit, so a small molecule at a reactor's pressure can be far slower, and a surface far faster. The rates aren't checked against measurements, and an error of 10 kJ/mol changes one 8-fold at 300 °C. The methods share their entropies, whose error can be tenfold too, and isn't in the spread.", "200 °C": {"log10_of_the_rate_per_s": {"ωB97M-V": -7.4, "PBE0-D3(BJ)": -7.7, "r²SCAN-D4": -6.8, "ωB97M(2)": -8.0, "CCSD(T)": -7.4}, "spread_across_methods_in_powers_of_ten": 1.2, "in_ωB97M-V": {"set_by": "the products' parting", "ΔH_kJ_per_mol": 229, "log10_of_the_prefactor_of_exp(−ΔH/RT)_per_s": 17.8}}, "300 °C": {"log10_of_the_rate_per_s": {"ωB97M-V": -3.1, "PBE0-D3(BJ)": -3.3, "r²SCAN-D4": -2.6, "ωB97M(2)": -3.6, "CCSD(T)": -3.1}, "spread_across_methods_in_powers_of_ten": 1.0, "in_ωB97M-V": {"set_by": "the products' parting", "ΔH_kJ_per_mol": 228, "log10_of_the_prefactor_of_exp(−ΔH/RT)_per_s": 17.7}}, "400 °C": {"log10_of_the_rate_per_s": {"ωB97M-V": 0.0, "PBE0-D3(BJ)": -0.2, "r²SCAN-D4": 0.4, "ωB97M(2)": -0.4, "CCSD(T)": 0.0}, "spread_across_methods_in_powers_of_ten": 0.9, "in_ωB97M-V": {"set_by": "the products' parting", "ΔH_kJ_per_mol": 227, "log10_of_the_prefactor_of_exp(−ΔH/RT)_per_s": 17.6}}}, "species": [{"species": "SbH2(SMe)", "name": "dihydrido(methanethiolato)antimony", "formula": "CH5SSb", "spin": "singlet", "starts_relaxed": {"by the learned potential": 24, "by DFT, until clearly higher": 4}, "in_PBE0-D3(BJ)": {"bonds_to_the_centre": [{"ligand": "H", "count": 2, "distances_Å": {"Sb–H": 1.716}, "bond_order": 0.95, "relaxed_force_constant_N_per_m": 218, "ligand's_intrinsic_charge_e": -0.11}, {"ligand": "SMe", "count": 1, "distances_Å": {"Sb–S": 2.409}, "bond_order": 0.98, "relaxed_force_constant_N_per_m": 186, "ligand's_intrinsic_charge_e": -0.21}], "angles_degrees": {"H–Sb–H": [90], "H–Sb–S": [95]}, "centre's_charge_e": {"intrinsic": 0.43, "Bader": 1.04}, "dipole_moment_D": 1.35, "highest_filled_level_eV": -6.81, "orbital_gap_eV": 5.71, "zero_point_energy_kJ_per_mol": 138.0, "entropy_at_298_K_J_per_mol_K": 325, "strongest_harmonic_infrared_bands_[cm⁻¹,km/mol]": [[351, 24], [624, 47], [842, 33], [975, 21], [1928, 313]], "atoms_Å": "Sb 0.000 0.000 0.000; H 0.219 -0.458 1.640; H 0.100 1.656 0.439; C 3.145 0.630 0.798; S 2.328 -0.203 -0.587; H 2.927 0.124 1.738; H 2.838 1.673 0.860; H 4.217 0.582 0.607"}}, {"species": "SbH2", "name": "antimony dihydride", "formula": "H2Sb", "spin": "doublet", "⟨S²⟩_in_ωB97M-V": 0.754, "starts_relaxed": {"by the learned potential": 8, "by DFT, until clearly higher": 3}, "in_PBE0-D3(BJ)": {"bonds_to_the_centre": [{"ligand": "H", "count": 2, "distances_Å": {"Sb–H": 1.712}, "bond_order": 0.99, "relaxed_force_constant_N_per_m": 225, "ligand's_intrinsic_charge_e": -0.09}], "angles_degrees": {"H–Sb–H": [90]}, "centre's_charge_e": {"intrinsic": 0.17, "Bader": 0.66}, "centre's_intrinsic_spin_population": 1.05, "dipole_moment_D": 0.24, "highest_filled_level_eV": -6.38, "orbital_gap_eV": 3.27, "zero_point_energy_kJ_per_mol": 28.4, "entropy_at_298_K_J_per_mol_K": 235, "strongest_harmonic_infrared_bands_[cm⁻¹,km/mol]": [[839, 34], [1955, 329]], "atoms_Å": "Sb 0.000 0.000 0.000; H -0.379 -0.362 1.630; H 1.387 -0.999 0.090"}}, {"species": "SMe", "name": "methanethiyl radical", "formula": "CH3S", "smiles": "C[S]", "spin": "doublet", "⟨S²⟩_in_ωB97M-V": 0.753}], "run_times": ["search over shapes, conformers and spins, with the learned potential OrbMol-v2, 3 runs (3 to 8 atoms): 11 to 28 s each on 4 vCPUs (AMD EPYC, Intel Xeon).", "PBE0-D3(BJ) relaxations and vibrations, in the DFT code, 3 runs (3 to 8 atoms): 32 to 141 s each on 4 vCPUs (AMD EPYC).", "single points in four functionals, with PBE0's charges and bond orders, in the DFT code, 3 runs (3 to 8 atoms): 16 to 47 s each on 4 vCPUs (AMD EPYC).", "PBE0 single points without and with spin–orbit coupling, in the DFT code, 3 runs (3 to 8 atoms): 6 to 11 s each on 4 vCPUs (AMD EPYC).", "CCSD(T) in a triple-zeta basis, and MP2 in a quadruple-zeta one, in the DFT code (8 atoms): 24 s on 8 vCPUs (AMD EPYC).", "CCSD(T) in a triple-zeta basis, and MP2 in a quadruple-zeta one, in the DFT code, 2 runs (3 to 5 atoms): 6 to 15 s each on 4 vCPUs (AMD EPYC).", "PBE0-D3(BJ) single points of the two unrelaxed fragments, in the DFT code (3 atoms): 8 s on 4 vCPUs (AMD EPYC)."]}